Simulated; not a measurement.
{"what": "The passage of one Na atom through monolayer 1H-NbS₂ with two S vacancies, one in each face and as close as they can be.", "series": ["Metals through monolayer 1H-NbS₂ with two S vacancies, one in each face and as close as they can be (the metal changes)", "Na through openings in monolayer 1H-NbS₂ (the opening changes)", "Na through sheets with two chalcogen vacancies, one in each face and as close as they can be (the sheet changes)"], "method": "Plane-wave PAW DFT in our DFT code, with a smooth cutoff about 330 eV, Gaussian smearing of 0.1 eV, a dipole correction and a search for lower electronic states at each minimum and top. Structures, and every value that names no other method, are from rev-vdW-DF2 on a shifted 2×2 k-mesh, at its own lattice constant. The values of r²SCAN+rVV10, RPBE are single points at those structures, and not their own minima or saddles. RPBE has no dispersion. In our tests r²SCAN+rVV10 made cells of this sheet magnetic with no guest, which is probably false and makes that method's values noisy. Each value under energies includes the change that rev-vdW-DF2 gave on a shifted 4×4 k-mesh. The periodic cell is neutral, with one guest, and the sheet free-standing, with no substrate, metal film or field. Energies are static, with no zero-point or thermal terms, and with collinear spin and no spin–orbit coupling.", "search": "The learned potential PET-MAD-S 1.6 proposed the structures: it dropped the atom on up to ten spots of each face (or of one, where they're alike) and put it at 16 random places in the sheet, all within 2.5 Å of the defect's middle, and relaxed 15 ways through, of which 1 had its minima relaxed in DFT. The minima and tops given here were then relaxed in rev-vdW-DF2, with every atom free and the cell fixed, the tops by a climbing elastic band. The atom was also dropped into the widest channel in rev-vdW-DF2 itself. The path is the lowest over all those hops, which may be joined through copies by symmetry. Hops that looked far lower than the highest weren't climbed. No path was tried on which the atom stays behind in place of one of the sheet's, so a lower route may exist. The landings and the path were chosen on the coarser k-mesh. In choosing the deepest minimum, one more within 0.15 eV of the lowest was also compared on the finer one.", "lab_check": "The barriers are unchecked, as we found no measured one for a metal's passage through a known opening. Against related measurements, mostly on supported sheets or bulk crystals, r²SCAN+rVV10 missed two of our marks. Taking a top under the free atom's energy plus 0.3 eV as passable, it gave 4 of 5 reported outcomes (3 of them inferred with DFT's help), but not the only one that was blocked, Au at bilayer silica. For K on graphene it gave a binding 46% (0.46 eV) stronger, and a height just over 7% lower, than those on graphite, against marks of 25% and 7%. It met our marks on 6 bond lengths in graphene's holes (1.2% off on average; 4 are EXAFS fits of N-doped carbon powders) and on adatoms' sites and magnetism (5 of 6 right, but not Co's site).", "known_errors": "The search can miss a lower path or minimum. A second one, with other random starts and twice the effort, moved 5 of 58 random cases' barriers by over 0.1 eV: one down by 0.4 eV (53%), and four up by 8 to 14%. Another learned potential led DFT to a barrier over 0.1 eV lower in 2 of 27 (by 4 to 5%), and to such a deeper minimum in 1 of 28 (by 7% of its binding). Cells about twice as large moved 10 barriers by 0.05 eV on average (1.5% of their mean, but 45% of the smallest), and their binding energies by up to 7%, though the cases that depend most on the k-mesh weren't among them. In 4 cases VASP, on the same structures, differed by up to 0.02 eV in the barrier (at most 8%) and up to 0.13 eV in the binding energy (29% of that one).", "definitions": "A minimum counts if the guest has pulled none of the sheet's atoms from its place and lies within 3.3 Å of the defect's axis, or else only where no other was found. A landing is the lowest such one that an atom dropped from that side relaxed into, which can lie within the sheet, or at which the proposed paths stopped at over 2.1 Å from the middle on that side, if the way from there has the same top. A barrier is the path's top over that landing, so it leaves out the energy to get away again afterwards. The binding energy is the free atom's and the empty sheet's, less that of the deepest minimum that counts, which needn't lie on the path. A height is over the sheet's middle plane, as that lies about the atom. The solid metal is bcc Na.", "empty_sheet": {"cell": "Nb16S30", "unstrained_lattice_constant_A": 3.332, "faces_are_alike": true, "widest_straight_channel_radius_to_the_nuclei_A": 1.89, "cell_moment_muB": {"rev-vdW-DF2": 0.0, "r²SCAN+rVV10": 1.86, "RPBE": 0.59}, "work_function_of_the_upper_face_eV": 6.1, "about": "This is the lowest form that was found from starts near the plain cut. One whose atoms have hopped to other sites could be lower.", "largest_move_as_the_opening_relaxed_A": 0.08}, "free_atom_moment_muB": {"rev-vdW-DF2": 1.0, "r²SCAN+rVV10": 1.0, "RPBE": 1.0}, "outcome": "A trap lies on the path, out of which the atom has to climb about 3.3 eV in rev-vdW-DF2, more than the barrier from above.", "energies": {"barrier_from_above_eV": {"rev-vdW-DF2": 2.95, "r²SCAN+rVV10": 3.07, "RPBE": 2.84}, "binding_energy_eV": {"rev-vdW-DF2": 2.75, "r²SCAN+rVV10": 2.95, "RPBE": 2.49}, "top_over_the_free_atom_eV": {"rev-vdW-DF2": 0.21, "r²SCAN+rVV10": 0.12, "RPBE": 0.36}, "deepest_minimum_over_the_solid_metal_eV": {"rev-vdW-DF2": -1.73}, "top_over_the_solid_metal_eV": {"rev-vdW-DF2": 1.22}, "deepest_minimum_over_an_adatom_on_the_perfect_sheet_eV": {"rev-vdW-DF2": 0.44, "r²SCAN+rVV10": 0.28, "RPBE": 0.37}, "top_over_an_adatom_on_the_perfect_sheet_eV": {"rev-vdW-DF2": 3.39, "r²SCAN+rVV10": 3.35, "RPBE": 3.22}}, "agreement": {"barrier_from_above": "The 3 functionals span 0.23 eV (8% of rev-vdW-DF2's value), and agree on the sign.", "binding_energy": "The 3 functionals span 0.46 eV (17% of rev-vdW-DF2's value), and agree on the sign.", "top_over_the_free_atom": "The 3 functionals span 0.24 eV (114% of rev-vdW-DF2's value), and agree on the sign."}, "landing_from_above": {"height_A": 3.06, "nearest_neighbours_A": {"S": [2.84, 2.87], "Nb": [3.5, 3.52]}, "guest_hirshfeld_moment_muB": 0.0, "guest_bader_charge_e": 0.88, "largest_move_of_a_sheet_atom_A": 0.08, "cell_moment_muB": {"rev-vdW-DF2": 0.0, "r²SCAN+rVV10": 4.07, "RPBE": 0.0}, "work_function_of_the_upper_face_eV": 5.19}, "top_of_the_path": {"height_A": 0.15, "nearest_neighbours_A": {"S": [2.62, 2.7], "Nb": [3.0, 3.05, 3.13, 3.32]}, "guest_hirshfeld_moment_muB": 0.0, "guest_bader_charge_e": 0.77, "sheet_bonds_opened": ["Nb–S from 2.43 to 4.15 Å", "Nb–S from 2.54 to 4.69 Å"], "sheet_bonds_made": ["Nb–S from 5.35 to 2.78 Å", "Nb–S from 4.16 to 2.42 Å"], "largest_move_of_a_sheet_atom_A": 2.56, "cell_moment_muB": {"rev-vdW-DF2": 0.0, "r²SCAN+rVV10": 0.42, "RPBE": 0.0}, "work_function_of_the_upper_face_eV": 5.7, "energy_of_bending_the_sheet_alone_eV": 2.25}, "lower_minimum_with_an_atom_of_the_sheet_out_of_its_place": {"under_the_deepest_that_counts_eV": 0.44, "height_A": -2.98, "from_the_axis_A": 0.69, "nearest_neighbours_A": {"S": [2.93, 2.94], "Nb": [3.25]}, "sheet_bonds_opened": ["Nb–S from 2.49 to 4.35 Å", "Nb–S from 2.54 to 5.66 Å"], "sheet_bonds_made": ["Nb–S from 5.22 to 2.48 Å", "Nb–S from 4.09 to 2.48 Å"]}, "path": {"about": "From above to below, in rev-vdW-DF2, without the finer mesh. Energies count from the landing from above, and the images' include the smearing's entropy.", "steps": [{"minimum_eV": 0.0, "height_A": 3.06, "nearest_neighbours_A": {"S": [2.84, 2.87], "Nb": [3.5, 3.52]}}, {"hop": "climbed", "top_eV": 2.99, "images_height_A": [3.06, 3.2, 3.37, 3.18, 2.72, 1.66, 0.15, -1.96, -2.77], "images_eV": [0.01, 0.53, -0.32, 0.93, 1.64, 2.43, 3.0, 2.15, 1.93], "images_cell_moment_muB": [0, 0, 0, 0, 0, 0, 0, 0, 0], "its_dips_relaxed": [{"minimum_eV": -0.35, "height_A": 3.4, "nearest_neighbours_A": {"S": [2.68, 2.79, 2.84]}}]}, {"minimum_eV": 1.91, "height_A": -2.77, "nearest_neighbours_A": {"S": [2.75, 3.0]}}, {"hop": "climbed", "top_eV": 1.93, "images_height_A": [-2.77, -2.73, -2.73, -2.58, -2.91, -2.97, -2.94, -3.0, -3.06], "images_eV": [1.93, 1.95, 1.64, 0.53, 0.01, -0.42, 0.25, 0.59, 0.01], "images_cell_moment_muB": [0, 0, 0, 0, 0, 0, 0, 0, 0], "its_dips_relaxed": [{"minimum_eV": -0.44, "height_A": -2.98, "nearest_neighbours_A": {"S": [2.93, 2.94], "Nb": [3.25]}}]}, {"minimum_eV": 0.0, "height_A": -3.06, "nearest_neighbours_A": {"S": [2.84, 2.87], "Nb": [3.5, 3.52]}}], "crosses_this_far_from_the_axis_A": 1.1}, "structures": {"about": "Cartesian positions in Å, from rev-vdW-DF2, of the guest and of 24 of the sheet's atoms about its way.", "cell": [[13.329, 0.0, 0.0], [-6.664, 11.543, 0.0], [0.0, 0.0, 17.0]], "empty": ["Nb -1.64 0.95 0.00", "Nb -3.34 3.89 0.00", "S -1.66 2.81 1.55", "S -1.66 2.81 -1.55", "Nb 1.71 -4.84 0.00", "Nb 0.00 -1.89 0.00", "S 1.60 -2.84 1.55", "S 1.60 -2.84 -1.55", "Nb 1.64 0.94 0.00", "S 3.26 0.03 1.55", "S 3.26 0.03 -1.55", "Nb -0.01 3.82 0.00", "S 1.65 2.81 1.55", "S 1.65 2.81 -1.55", "Nb 3.32 -1.92 0.00", "Nb 5.05 0.94 0.00", "Nb 3.34 3.89 0.00", "S 4.98 2.88 1.55", "S 4.98 2.88 -1.55", "S -3.26 0.03 1.55", "S -3.26 0.03 -1.55", "Nb -3.31 -1.91 0.00", "S -1.61 -2.84 1.55", "S -1.61 -2.84 -1.55"], "landing_from_above": ["Na 0.03 0.99 3.03", "Nb -1.64 0.93 -0.07", "Nb -3.34 3.89 0.00", "S -1.63 2.79 1.54", "S -1.68 2.83 -1.57", "Nb 1.70 -4.83 0.02", "Nb 0.00 -1.87 -0.01", "S 1.60 -2.82 1.56", "S 1.61 -2.85 -1.55", "Nb 1.64 0.94 -0.08", "S 3.22 0.02 1.54", "S 3.30 0.03 -1.57", "Nb 0.00 3.83 -0.03", "S 1.63 2.80 1.53", "S 1.68 2.84 -1.57", "Nb 3.31 -1.91 -0.01", "Nb 5.03 0.95 0.01", "Nb 3.35 3.89 0.00", "S 4.97 2.87 1.57", "S 5.00 2.88 -1.53", "S -3.22 0.02 1.54", "S -3.29 0.02 -1.56", "Nb -3.32 -1.92 0.00", "S -1.60 -2.82 1.55", "S -1.61 -2.85 -1.54"], "top_of_the_path": ["Na 0.87 0.69 0.43", "Nb -2.06 0.97 -0.16", "Nb -3.37 3.82 -0.10", "S -1.57 2.73 1.44", "S -1.63 2.83 -1.67", "Nb 1.66 -4.78 -0.01", "Nb -0.28 -2.19 0.03", "S 1.36 -2.98 1.74", "S 1.67 -2.62 -1.34", "Nb 3.70 1.06 1.52", "S 3.12 -0.74 2.78", "S 3.27 0.12 -0.66", "Nb 0.05 3.86 -0.10", "S 1.98 2.74 1.61", "S 1.61 2.83 -1.59", "Nb 3.28 -2.04 0.56", "Nb 5.35 1.32 -0.79", "Nb 3.30 3.99 -0.25", "S 5.10 2.99 1.18", "S 4.99 3.24 -2.04", "S -3.50 0.01 1.50", "S -3.46 -0.05 -1.78", "Nb -3.48 -1.93 -0.08", "S -1.86 -2.91 1.62", "S -1.75 -2.82 -1.70"]}, "run_times": ["relaxation with rev-vdW-DF2 in our DFT code (3 atoms): 11 s on 8 vCPUs (AMD EPYC).", "starting structures, relaxed by the learned potential PET-MAD-S 1.6 (46 atoms): 42 s on 4 vCPUs (AMD EPYC).", "rev-vdW-DF2 relaxations in our DFT code, with searches for lower electronic states, 23 runs (46 to 47 atoms): 75 to 402 s each on 16 vCPUs (AMD EPYC, AMD EPYC 9755, Intel Xeon).", "a search for resting places and paths, by the learned potential PET-MAD-S 1.6 (47 atoms): 904 s on 8 vCPUs (Intel Xeon).", "rev-vdW-DF2 climbing elastic band in our DFT code, with a search for lower electronic states at its top, 2 runs (47 atoms): 467 to 856 s each on 16 vCPUs (AMD EPYC, Intel Xeon).", "single points in our DFT code, with searches for lower electronic states, by rev-vdW-DF2, r²SCAN+rVV10, RPBE, 5 runs (1 to 47 atoms): 36 to 1,640 s each on 16 vCPUs (AMD EPYC, AMD EPYC 9755, Intel Xeon).", "single points in our DFT code, with searches for lower electronic states, by rev-vdW-DF2 (46 atoms): 98 s on 16 vCPUs (AMD EPYC 9755).", "rev-vdW-DF2 relaxation of the solid metal in our DFT code (1 atoms): 11 s on 8 vCPUs (AMD EPYC)."]}